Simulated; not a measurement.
{"formula": "Ag2Ir3O8", "space_group": "C2/m", "property": "orbital make-up of the electronic states", "method": {"name": "r²SCAN, with Löwdin's projections of the states", "program": "our DFT code", "known_error": "In our tests on 61 crystals, our DFT code and VASP agreed within 0.05 eV on a centre and 1 point on a share nine times in ten, but another choice of orbitals often changes a share by 10 to 60% of itself, and typically moves a centre by 0.1 eV, or by 0.3 for an early metal's d and 0.7 for a metal's p."}, "notes": ["Our DFT code projects the states on free atoms' orbitals, made orthogonal by Löwdin's method, and our own script averages over energy, so counts and shares are approximate.", "A shell's centre is the mean energy of the middle 80% of its filled states, over all its element's atoms, and its marks are the means around their 10% and 90% points. Its count includes its share of the bonds, so a formally empty shell has one too.", "What a shell has below the lowest energy that is counted, as in the 2s bands of N, O and F, is left out, so its count can be short.", "Energies are from the Fermi level, and states are counted down to −12 eV. A shell may have gaps between its marks, so its centre is a mean and needn't be a level. Weight in a distant band can pull a mark far out, and the centre too.", "Densities of states are of both spins, and are converged to about 5%, except beside narrow peaks and in dips. Those at the Fermi level are averaged over about 0.1 eV, so beside a steep edge they take in its tail.", "The rest of the states lies in shells that aren't named, such as most elements' outer s, or in no orbital, as between the atoms. Most metals' empty p shells aren't projected on, so their neighbours' counts and shares take in part of that weight.", "These states are calculated without spin–orbit coupling, which would split Ir 5d.", "The remaining notes are on the crystal's structure and ground state.", "Without a U, r²SCAN can turn an insulating oxide or halide with moments into a metal.", "r²SCAN can give a metal moments that are too large, or that the real one lacks, and can choose the wrong order."], "caution": "The crystal's structure or ground state is in some doubt; see the notes after the results.", "values": {"filled_shells": {"Ag 4d": {"electrons_per_atom": 9.7, "centre_eV": -2.7, "lower_mark_eV": -4.7, "upper_mark_eV": -1.5}, "Ir 5d": {"electrons_per_atom": 6.6, "centre_eV": -3.72, "lower_mark_eV": -7.6, "upper_mark_eV": -0.5}, "O 2p": {"electrons_per_atom": 4.8, "centre_eV": -4.73, "lower_mark_eV": -7.5, "upper_mark_eV": -1.3}}, "states_at_the_fermi_level_per_eV_per_atom": 0.41, "mean_states_per_eV_per_atom_in_ranges_from_the_fermi_level": {"−1.5 to 0 eV": 0.7, "−0.3 to 0 eV": 0.62, "0 to 0.3 eV": 0.29, "0 to 1.5 eV": 0.26}, "shares_at_the_fermi_level_percent": {"Ir 5d": 47, "O 2p": 41, "Ag 4d": 8, "the rest": 4}, "states_at_the_fermi_level_per_eV_per_atom_of_its_element": {"Ag 4d": 0.21, "Ir 5d": 0.85, "O 2p": 0.28}}, "structure": {"cell": {"a": 10.456, "b": 6.224, "c": 5.331, "beta": 101.18}, "sites": [["Ag", "4i", 0.3025, 0, 0.9373], ["Ir", "2a", 0, 0, 0], ["Ir", "4h", 0, 0.2573, 0.5], ["O", "4i", 0.0966, 0, 0.6994], ["O", "4i", 0.3955, 0, 0.3462], ["O", "8j", 0.0929, 0.2219, 0.2243]], "relaxed_in": "r²SCAN", "starting_structure": "a calculated one from the Alexandria database"}, "ground_state": {"method": "r²SCAN", "program": "our DFT code", "energy_above_hull_meV_per_atom": 98, "magnetic_order": "antiferromagnetic", "kind_of_order_is_decided_in_this_method": false}, "notes_on_the_results": {"notes": ["Within 1.5 eV of the Fermi level the density of states, per eV and atom and averaged over about 0.1 eV, is highest (0.91) at −0.70 eV. Within 1.5 eV of the Fermi level it is lowest (0.000) at the upper end of that range.", "The remaining notes are on the crystal's structure and ground state.", "The magnetic order is undecided, since the lowest states are too close to rank with confidence.", "Spin–orbit coupling takes the ground state's density of states at the Fermi level from 0.41 to 0.61 per eV per atom. So large a change may come from a sharp peak, and is then unreliable.", "The moments vanish in a run with spin–orbit coupling, so the magnetic order that is given may exist only without it."]}, "run_times": {"this_property": ["Our DFT code, r²SCAN single point with density of states (26 atoms, 196 k-points, 1,183-point k-mesh for the density of states, spin-polarised): 4.1 min on 16 vCPUs (AMD EPYC)."]}}